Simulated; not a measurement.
{"formula": "SrV(PO4)2", "space_group": "C2/m", "property": "orbital make-up of the electronic states", "method": {"name": "r²SCAN+U (U = 1 eV on V), with Löwdin's projections of the states", "program": "our DFT code", "known_error": "In our tests on eleven compounds of Cr to Ni, VASP's U, which acts on other orbitals than our DFT code's, gave the d states 1 to 9 points more of the valence edge, in one made the lowest empty state another band's, and moved the d states' centre up by up to 0.4 eV and the anion's p down by up to 0.6 in the five where those were compared, while another choice of orbitals often changes a share by 10 to 60% of itself."}, "notes": ["Our DFT code projects the states on free atoms' orbitals, made orthogonal by Löwdin's method, and our own script averages over energy, so counts and shares are approximate.", "A shell's centre is the mean energy of the middle 80% of its filled states, over all its element's atoms, and its marks are the means around their 10% and 90% points. Its count includes its share of the bonds, so a formally empty shell has one too.", "What a shell has below the lowest energy that is counted, as in the 2s bands of N, O and F, is left out, so its count can be short.", "Energies are from the valence-band top, and states are counted down to −12 eV. A shell may have gaps between its marks, so its centre is a mean and needn't be a level. Weight in a distant band can pull a mark far out, and the centre too.", "The U lowers the filled states of the shell that it acts on and raises the empty ones, so these figures depend on its size.", "The shares of the highest filled and the lowest empty state are means over any states that are degenerate with them. Those within 0.3 eV can differ, since a flatter band nearby can outweigh that state.", "The rest of the states lies in shells that aren't named, such as most elements' outer s, or in no orbital, as between the atoms. Most metals' empty p shells aren't projected on, so their neighbours' counts and shares take in part of that weight.", "The empty d shell of Sr is projected on for the shares, and not for the counts.", "The d shell of Sr is wide enough to take in part of the neighbours' states, so its weight in the filled states can be too high.", "The remaining notes are on the crystal's structure and ground state.", "r²SCAN+U can choose the wrong magnetic order, or give one to a crystal that really has none.", "A U can give moments to a compound with one d electron that really has none, as it does the metal SrVO₃, and VO₂, whose ions really pair."], "caution": "The crystal's structure or ground state is in some doubt; see the notes after the results.", "structure": {"cell": {"a": 7.96, "b": 5.2, "c": 7.368, "beta": 94.61}, "sites": [["Sr", "2a", 0, 0, 0], ["V", "2c", 0, 0, 0.5], ["P", "4i", 0.3688, 0, 0.7158], ["O", "4i", 0.2277, 0, 0.5579], ["O", "4i", 0.3055, 0, 0.903], ["O", "8j", 0.0242, 0.2558, 0.3071]], "relaxed_in": "r²SCAN+U (U = 1 eV on V)", "starting_structure": "a calculated one from the Open Quantum Materials Database"}, "values": {"filled_shells": {"V 3d": {"electrons_per_atom": 2.9, "centre_eV": -3.42, "lower_mark_eV": -7.5, "upper_mark_eV": -0.1}, "P 3p": {"electrons_per_atom": 1.0, "centre_eV": -5.65, "lower_mark_eV": -7.1, "upper_mark_eV": -2.9}, "O 2p": {"electrons_per_atom": 5.0, "centre_eV": -3.45, "lower_mark_eV": -7.0, "upper_mark_eV": -1.2}}, "shares_within_0.3_eV_of_the_valence_band_top_percent": {"V 3d": 64, "O 2p": 32, "P 3p": 1, "Sr 4d": 1, "the rest": 3}, "shares_within_0.3_eV_of_the_conduction_band_bottom_percent": {"V 3d": 76, "O 2p": 20, "P 3p": 1, "the rest": 3}, "shares_of_the_highest_filled_state_percent": {"V 3d": 60, "O 2p": 36, "Sr 4d": 1, "the rest": 3}, "shares_of_the_lowest_empty_state_percent": {"V 3d": 79, "O 2p": 17, "P 3p": 2, "the rest": 2}}, "ground_state": {"method": "r²SCAN+U", "program": "our DFT code", "energy_above_hull_meV_per_atom": 0, "magnetic_order": "antiferromagnetic"}, "notes_on_the_results": {"notes": ["The remaining notes are on the crystal's structure and ground state.", "The electrons with a U may settle in several states, and this is the lowest that a search found in this cell."]}, "run_times": {"this_property": ["Our DFT code, r²SCAN+U single point with density of states, 2 runs (24 atoms, 96 k-points, 768-point k-mesh for the density of states, spin-polarised): 2.1 to 6.0 min each on 16 vCPUs (AMD EPYC).", "Of these, the runs added for the analysis of the shells (methods run: r²SCAN+U) used 34 vCPU-minutes.", "Of these, the runs added for the analysis of the band edges (methods run: r²SCAN+U) used 95 vCPU-minutes.", "A calculation may also rest on runs that weren't added for it."]}}